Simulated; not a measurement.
{"subject": "A step of wet etching: the Si–O bond of Si(OH)₃–OSO₂OH, attacked in water by water, helped by NH₃, with 3 further water molecules", "context": "The cluster is a free molecule that stands for one site of SiO₂ in sulfuric acid, with no lattice to hold it. The etchant is met in ammonia and the SC-1 clean. Clusters and etchants are crossed systematically, so this needn't be a workable etch, and one step's rate isn't a film's etch rate.", "cluster_smiles": "O=S(=O)(O)[O:2][Si:1](O)(O)O", "etchant_smiles": "[OH2:3].N", "numbered_atoms": "1 is the centre, 2 leaves it, and 3 or an atom like it attacks. Protons on N, O, S and halogens are free to move, so the names are of the starting forms.", "total_charge": 0, "method": {"search": "A learned potential (OrbMol-v2), with a correction for the solvent that we fitted to DFT, searched at random for the complexes, intermediates and saddles, with protons passing directly or by way of the other molecules. It kept only paths on which the named etchant breaks the named bond, though a water may bind the centre too, and which leave the cluster's other bonds whole. So an attack by another of the molecules, on another bond or on a capping group may be faster. Most of that search ran on a quicker network that we taught to copy the potential, which then refined the lowest. All structures are closed shells, so no path by way of radicals, or of the solid's own electrons and holes, was searched.", "structures_and_vibrations": "B3LYP-D4 in PySCF, in a C-PCM continuum of water with SMD's radii (but at least 2 Å for metals), then converged the lowest candidates, followed each saddle downhill to both its ends by relaxations in short steps, and gave the vibrations, by differences of its forces. Its basis is def2-SVP on H to F, and def2-TZVP on heavier atoms without the main groups' f functions, with diffuse functions on N, chalcogens and halogens. Every structure, vibration and energy here is from DFT or beyond. ", "energies": "Final energies are single points by PySCF, in the def2-TZVPD basis with density fitting, in SMD's continuum of water at 25 °C, with SMD18's radii for Br and I and at least 2 Å for each metal. Elements past Kr have def2's scalar-relativistic core potentials, and there is no other relativity, no spin–orbit coupling and no counterpoise correction. The second continuum is C-PCM, with 1.2 times the van der Waals radii (1.32 Å for H, and at least 2.4 Å for metals) and no surface tensions. The values in a vacuum are on the same structures. There most ions with two or more negative charges don't bind their last electrons, which only the basis holds in. CCSD(T) is a composite estimate of its basis limit in a vacuum, with ωB97M-V's solvation energy added: Hartree–Fock in quadruple zeta, MP2's correlation extrapolated from triple and quadruple zeta (both by PySCF), and Psi4's DLPNO-CCSD(T) less its local MP2 in triple zeta, with its normal cut-offs, but for a tight one on pairs and looser ones on triples. The bases are jun-cc-pV(n+d)Z for H, B to F and Al to Cl, cc-pwCVnZ for the d block, and aug-cc-pwCVnZ less its highest diffuse shell for the heavier p block, with core potentials from Cu on. The d block's outer cores and the heavier p block's d shells are correlated, and other cores are frozen. On 14 small reactions of ours, the local approximation was 0.014 eV (0.6% of their mean size) from canonical CCSD(T) on average, and at most 0.04 eV (3%), and bound every complex a little too weakly.", "charges_and_bond_orders": "Charges, Wiberg's bond orders (both in intrinsic atomic orbitals) and frontier levels are ωB97M-V's in SMD. Atoms are numbered by their lines in that point's own structure, and angles are in degrees.", "free_energies": "A free energy adds to each method's energy the zero-point and thermal terms of a rigid rotor and harmonic oscillator, with Grimme's free-rotor entropy for soft modes, at 1 mol/L. Each state is the lowest arrangement that was found for it, with no symmetry number or entropy of conformers, so values are for one bond. Changes of conformer and of hydrogen bonds, the moves of protons away from an intermediate's centre or within the reactants' and products' complexes, and a metal's uptake of water are all taken to be fast.", "barriers_and_rates": "The barrier is the largest rise in free energy along the path, from the separate reactants, their complex, or any intermediate that is reached before that rise's top. B3LYP-D4, with estimated thermal terms, judges which minima off the path are so reached. But where such a minimum seemed deep enough to raise the barrier, and its way in lay within about 30 kJ/mol of that top, ωB97M-V at 25 °C settles it for all methods. Every method's barrier is along the path that is lowest by ωB97M-V, which needn't be its own lowest. Rates are Eyring's, with no tunnelling or recrossing. The continuum is that of pure water at 25 °C at every temperature, which is a rough stand-in for a hot or concentrated bath, and its own entropy is counted in the energy. Bringing molecules together costs a gas's entropy here, so a barrier from the separate reactants probably grows too fast with temperature, by roughly 15 kJ/mol in 100 K, and these rates give no reliable activation energy."}, "known_errors": "These calculations missed their check against measurements, in every method. On 31 measured rates of molecules in water, ωB97M-V's barriers are 13 kJ/mol (17%) off on average, which is over a hundredfold in rate. It orders 49 of 53 clearly different pairs of molecules' rates rightly, but its differences are about as far off as the measured ones are large. Against 19 etch rates of Si, Ge and their compounds, each taken as one site's barrier, it's 27 kJ/mol (30%) off, and orders only 16 of 21 clear pairs rightly, so it doesn't predict selectivities. Its 22 activation energies are 30 kJ/mol (51%) too low on average. No molecule tested an oxidation, fluoride's attack on Si, or any bond of Si or Ge but Si–O, and nothing tested HfO₂, ZrO₂, a low-k film or any III–V compound but AlN. For Si–O bonds, ωB97M-V's barriers are 13 kJ/mol (19%) too high on average for four methylsiloxanes with H₃O⁺ and OH⁻, but 30 (30%) too low against six etch rates of silica. Water's own path also runs in such a bath, so a barrier above water's doesn't mean that this etchant slows the step. In our own tests, three new searches in place of the one, with an earlier and less thorough way of following them up, moved 102 barriers by 4 kJ/mol (6%) on average, 13 of them by over 10, and by at most 26. Converging and vibrating the structures again in a triple-zeta basis on every atom moved 21 smaller cases' barriers by 1.2 kJ/mol (1.4%) on average, and by at most 4. The forces leave out the grid's response. Adding it, on a finer grid, moved 34 structures' free energies by 0.3 kJ/mol on average (0.4% of a typical barrier), and by at most 3.", "separate_reactants": {"about": "The zero of every level is the cluster alone at 1 mol/L, and the etchant together with its waters at 1 mol/L, each in the continuum.", "cluster": {"centre": "Si6", "centre's_charge": 1.98, "centre's_neighbours": [{"atoms": "Si6–O5", "group": "O(S), which leaves", "length_ang": 1.697, "bond_order": 0.59, "charge": -0.93, "hydrogen_bonds_accepted": 0}, {"atoms": "Si6–O7", "group": "OH", "length_ang": 1.628, "bond_order": 0.76, "charge": -0.89, "hydrogen_bonds_accepted": 1, "angle_from_the_leaving_atom": 99}, {"atoms": "Si6–O8", "group": "OH", "length_ang": 1.611, "bond_order": 0.8, "charge": -0.9, "hydrogen_bonds_accepted": 0, "angle_from_the_leaving_atom": 112}, {"atoms": "Si6–O9", "group": "OH", "length_ang": 1.609, "bond_order": 0.8, "charge": -0.9, "hydrogen_bonds_accepted": 0, "angle_from_the_leaving_atom": 107}], "highest_filled_eV": -11.837, "lowest_empty_eV": 0.48}, "etchant_with_its_waters": {"molecules": "NH₃ + 4 H₂O", "highest_filled_eV": -10.638, "imaginary_modes_counted_as_real_per_cm": ["34i"]}}, "mechanism": "associative: the centre takes a new group, and the bond breaks afterwards", "lowest_path_found": [{"point": "the reactants' complex", "molecules": "SiH₃SO₇⁻ + NH₄⁺ + 4 H₂O", "free_energy_at_25_C_kJ_per_mol": {"ωB97M-V": -93.6, "PBE0-D3(BJ)": -101.1, "r²SCAN-D4": -100.5, "LC-ωPBE-D3(BJ)": -96.4, "ωB97M-V in C-PCM": -89.7}, "energy_without_thermal_terms_by_ωB97M-V_kJ_per_mol": -171.1, "centre": "Si6", "centre's_charge": 1.94, "centre's_neighbours": [{"atoms": "Si6–O5", "group": "O(S), which leaves", "length_ang": 1.685, "bond_order": 0.62, "charge": -0.96, "hydrogen_bonds_accepted": 0}, {"atoms": "Si6–O7", "group": "OH", "length_ang": 1.619, "bond_order": 0.79, "charge": -0.94, "hydrogen_bonds_accepted": 0, "angle_from_the_leaving_atom": 109}, {"atoms": "Si6–O8", "group": "OH", "length_ang": 1.62, "bond_order": 0.79, "charge": -0.94, "hydrogen_bonds_accepted": 0, "angle_from_the_leaving_atom": 105}, {"atoms": "Si6–O9", "group": "OH", "length_ang": 1.62, "bond_order": 0.79, "charge": -0.94, "hydrogen_bonds_accepted": 0, "angle_from_the_leaving_atom": 110}]}, {"point": "saddle 1", "what": "Between the two ends of its descents, Si6–O10 forms.", "unstable_mode_per_cm": "145i", "that_mode_mostly_changes": ["Si6–O10"], "free_energy_at_25_C_kJ_per_mol": {"ωB97M-V": -64.1, "PBE0-D3(BJ)": -64.9, "r²SCAN-D4": -67.8, "LC-ωPBE-D3(BJ)": -64.4, "ωB97M-V in C-PCM": -57.9}, "energy_without_thermal_terms_by_ωB97M-V_kJ_per_mol": -145.5, "centre": "Si6", "centre's_charge": 1.9, "centre's_neighbours": [{"atoms": "Si6–O5", "group": "O(S), which leaves", "length_ang": 1.729, "bond_order": 0.58, "charge": -0.95, "hydrogen_bonds_accepted": 0}, {"atoms": "Si6–O7", "group": "OH", "length_ang": 1.64, "bond_order": 0.74, "charge": -0.9, "hydrogen_bonds_accepted": 1, "angle_from_the_leaving_atom": 102}, {"atoms": "Si6–O8", "group": "OH", "length_ang": 1.637, "bond_order": 0.76, "charge": -0.92, "hydrogen_bonds_accepted": 0, "angle_from_the_leaving_atom": 102}, {"atoms": "Si6–O9", "group": "OH", "length_ang": 1.637, "bond_order": 0.76, "charge": -0.91, "hydrogen_bonds_accepted": 0, "angle_from_the_leaving_atom": 95}, {"atoms": "Si6–O10", "group": "OH₂", "length_ang": 2.347, "bond_order": 0.19, "charge": -0.75, "hydrogen_bonds_accepted": 0, "angle_from_the_leaving_atom": 176}]}, {"point": "intermediate 1", "what": "an adduct", "molecules": "SiH₅SO₈⁻ + NH₄⁺ + 3 H₂O", "free_energy_at_25_C_kJ_per_mol": {"ωB97M-V": -78.2, "PBE0-D3(BJ)": -80.4, "r²SCAN-D4": -83.2, "LC-ωPBE-D3(BJ)": -82.6, "ωB97M-V in C-PCM": -67.0}, "energy_without_thermal_terms_by_ωB97M-V_kJ_per_mol": -161.7, "centre": "Si6", "centre's_charge": 1.87, "centre's_neighbours": [{"atoms": "Si6–O5", "group": "O(S), which leaves", "length_ang": 1.843, "bond_order": 0.48, "charge": -0.96, "hydrogen_bonds_accepted": 0}, {"atoms": "Si6–O7", "group": "OH₂", "length_ang": 1.838, "bond_order": 0.43, "charge": -0.72, "hydrogen_bonds_accepted": 0, "angle_from_the_leaving_atom": 175}, {"atoms": "Si6–O8", "group": "OH", "length_ang": 1.658, "bond_order": 0.72, "charge": -0.92, "hydrogen_bonds_accepted": 0, "angle_from_the_leaving_atom": 89}, {"atoms": "Si6–O9", "group": "OH", "length_ang": 1.657, "bond_order": 0.73, "charge": -0.93, "hydrogen_bonds_accepted": 0, "angle_from_the_leaving_atom": 94}, {"atoms": "Si6–O13", "group": "OH", "length_ang": 1.674, "bond_order": 0.69, "charge": -0.9, "hydrogen_bonds_accepted": 1, "angle_from_the_leaving_atom": 93}], "imaginary_modes_counted_as_real_per_cm": ["90i"]}, {"point": "saddle 2", "what": "Between the two ends of its descents, Si6–O5 breaks.", "unstable_mode_per_cm": "155i", "that_mode_mostly_changes": ["O5–Si6"], "free_energy_at_25_C_kJ_per_mol": {"ωB97M-V": -59.6, "PBE0-D3(BJ)": -64.7, "r²SCAN-D4": -68.6, "LC-ωPBE-D3(BJ)": -63.8, "ωB97M-V in C-PCM": -43.4}, "energy_without_thermal_terms_by_ωB97M-V_kJ_per_mol": -138.3, "centre": "Si6", "centre's_charge": 1.9, "centre's_neighbours": [{"atoms": "Si6–O5", "group": "O(S), which leaves", "length_ang": 2.34, "bond_order": 0.21, "charge": -1.02, "hydrogen_bonds_accepted": 0}, {"atoms": "Si6–O7", "group": "OH₂", "length_ang": 1.735, "bond_order": 0.53, "charge": -0.73, "hydrogen_bonds_accepted": 0, "angle_from_the_leaving_atom": 175}, {"atoms": "Si6–O8", "group": "OH", "length_ang": 1.635, "bond_order": 0.76, "charge": -0.91, "hydrogen_bonds_accepted": 0, "angle_from_the_leaving_atom": 80}, {"atoms": "Si6–O9", "group": "OH", "length_ang": 1.632, "bond_order": 0.77, "charge": -0.92, "hydrogen_bonds_accepted": 0, "angle_from_the_leaving_atom": 85}, {"atoms": "Si6–O13", "group": "OH", "length_ang": 1.644, "bond_order": 0.74, "charge": -0.9, "hydrogen_bonds_accepted": 1, "angle_from_the_leaving_atom": 85}], "other_imaginary_modes_counted_as_real_per_cm": ["29i"]}, {"point": "the products' complex", "molecules": "HSO₄⁻ + SiH₄O₄ + NH₄⁺ + 3 H₂O", "free_energy_at_25_C_kJ_per_mol": {"ωB97M-V": -98.8, "PBE0-D3(BJ)": -107.3, "r²SCAN-D4": -108.1, "LC-ωPBE-D3(BJ)": -101.1, "ωB97M-V in C-PCM": -91.7}, "energy_without_thermal_terms_by_ωB97M-V_kJ_per_mol": -179.2, "centre": "Si6", "centre's_charge": 1.94, "centre's_neighbours": [{"atoms": "Si6–O5", "group": "O(S), which leaves", "length_ang": 4.228, "bond_order": 0, "charge": -0.99, "hydrogen_bonds_accepted": 2}, {"atoms": "Si6–O7", "group": "OH", "length_ang": 1.635, "bond_order": 0.75, "charge": -0.92, "hydrogen_bonds_accepted": 0}, {"atoms": "Si6–O8", "group": "OH", "length_ang": 1.64, "bond_order": 0.74, "charge": -0.93, "hydrogen_bonds_accepted": 1}, {"atoms": "Si6–O9", "group": "OH", "length_ang": 1.642, "bond_order": 0.72, "charge": -0.91, "hydrogen_bonds_accepted": 1}, {"atoms": "Si6–O12", "group": "OH", "length_ang": 1.628, "bond_order": 0.78, "charge": -0.95, "hydrogen_bonds_accepted": 0}]}], "barrier": {"at_25_C_kJ_per_mol": {"ωB97M-V": 34.0, "PBE0-D3(BJ)": 36.4, "r²SCAN-D4": 32.7, "LC-ωPBE-D3(BJ)": 32.6, "ωB97M-V in C-PCM": 46.2}, "range_over_the_methods_kJ_per_mol": 13.6, "that_range_as_percent_of_ωB97M-V's_barrier": 40, "by_ωB97M-V_it_runs": "from the reactants' complex to saddle 2", "its_parts_by_ωB97M-V_kJ_per_mol": {"energy_in_a_vacuum": 95.5, "the_continuum": -62.6, "zero_point_energy": -1.2, "thermal_enthalpy": -3.5, "minus_T_times_entropy": 5.8}, "the_same_rise_by_the_structures'_B3LYP-D4_kJ_per_mol": 48.2}, "rates": [{"celsius": 25, "barrier_by_ωB97M-V_kJ_per_mol": 34.0, "log10_of_the_rate_per_second_with_1_mol_per_L_of_etchant": {"ωB97M-V": 6.8, "PBE0-D3(BJ)": 6.4, "r²SCAN-D4": 7.1, "LC-ωPBE-D3(BJ)": 7.1, "ωB97M-V in C-PCM": 4.7}, "log10_of_the_dilute_rate_constant_from_the_separate_reactants_by_ωB97M-V_L_per_mol_s": "so high that the reactants' meeting would limit it"}, {"celsius": 80, "barrier_by_ωB97M-V_kJ_per_mol": 35.1, "log10_of_the_rate_per_second_with_1_mol_per_L_of_etchant": {"ωB97M-V": 7.7, "PBE0-D3(BJ)": 7.3, "r²SCAN-D4": 7.9, "LC-ωPBE-D3(BJ)": 7.9, "ωB97M-V in C-PCM": 5.9}}], "another_path": {"mechanism": "associative: the centre takes a new group, and the bond breaks afterwards", "points": ["the reactants' complex", "saddle 1", "intermediate 1", {"point": "saddle 3", "what": "Between the two ends of its descents, H26 moves from O7 to O10.", "unstable_mode_per_cm": "489i", "that_mode_mostly_changes": ["O7–H26", "O10–H26"], "free_energy_at_25_C_kJ_per_mol": {"ωB97M-V": -66.8, "PBE0-D3(BJ)": -75.7, "r²SCAN-D4": -80.4, "LC-ωPBE-D3(BJ)": -74.1, "ωB97M-V in C-PCM": -52.2}, "energy_without_thermal_terms_by_ωB97M-V_kJ_per_mol": -151.3, "note": "By ωB97M-V, with the thermal terms, it lies under a neighbouring minimum, and so is no barrier from that side.", "centre": "Si6", "centre's_charge": 1.87, "centre's_neighbours": [{"atoms": "Si6–O5", "group": "O(S), which leaves", "length_ang": 1.887, "bond_order": 0.45, "charge": -0.97, "hydrogen_bonds_accepted": 0}, {"atoms": "Si6–O7", "group": "OH", "length_ang": 1.783, "bond_order": 0.5, "charge": -0.79, "hydrogen_bonds_accepted": 1, "angle_from_the_leaving_atom": 176}, {"atoms": "Si6–O8", "group": "OH", "length_ang": 1.661, "bond_order": 0.72, "charge": -0.92, "hydrogen_bonds_accepted": 0, "angle_from_the_leaving_atom": 87}, {"atoms": "Si6–O9", "group": "OH", "length_ang": 1.668, "bond_order": 0.7, "charge": -0.89, "hydrogen_bonds_accepted": 1, "angle_from_the_leaving_atom": 91}, {"atoms": "Si6–O13", "group": "OH", "length_ang": 1.677, "bond_order": 0.68, "charge": -0.89, "hydrogen_bonds_accepted": 1, "angle_from_the_leaving_atom": 91}], "other_changing_bonds": [{"atoms": "O7–H26", "length_ang": 1.244, "bond_order": 0.39}, {"atoms": "O10–H26", "length_ang": 1.176, "bond_order": 0.45}]}, {"point": "intermediate 2", "what": "an adduct", "molecules": "SiH₄SO₈²⁻ + H₃O⁺ + NH₄⁺ + 2 H₂O", "free_energy_at_25_C_kJ_per_mol": {"ωB97M-V": -59.4, "PBE0-D3(BJ)": -67.2, "r²SCAN-D4": -71.5, "LC-ωPBE-D3(BJ)": -63.8, "ωB97M-V in C-PCM": -43.5}, "energy_without_thermal_terms_by_ωB97M-V_kJ_per_mol": -153.2, "centre": "Si6", "centre's_charge": 1.87, "centre's_neighbours": [{"atoms": "Si6–O5", "group": "O(S), which leaves", "length_ang": 1.931, "bond_order": 0.42, "charge": -0.97, "hydrogen_bonds_accepted": 0}, {"atoms": "Si6–O7", "group": "OH", "length_ang": 1.753, "bond_order": 0.54, "charge": -0.85, "hydrogen_bonds_accepted": 1, "angle_from_the_leaving_atom": 178}, {"atoms": "Si6–O8", "group": "OH", "length_ang": 1.662, "bond_order": 0.72, "charge": -0.92, "hydrogen_bonds_accepted": 0, "angle_from_the_leaving_atom": 86}, {"atoms": "Si6–O9", "group": "OH", "length_ang": 1.673, "bond_order": 0.69, "charge": -0.89, "hydrogen_bonds_accepted": 1, "angle_from_the_leaving_atom": 90}, {"atoms": "Si6–O13", "group": "OH", "length_ang": 1.679, "bond_order": 0.68, "charge": -0.88, "hydrogen_bonds_accepted": 1, "angle_from_the_leaving_atom": 89}]}, {"point": "saddle 4", "what": "Between the two ends of its descents, Si6–O5 breaks.", "unstable_mode_per_cm": "128i", "that_mode_mostly_changes": ["O5–Si6"], "free_energy_at_25_C_kJ_per_mol": {"ωB97M-V": -54.7, "PBE0-D3(BJ)": -61.5, "r²SCAN-D4": -65.4, "LC-ωPBE-D3(BJ)": -57.3, "ωB97M-V in C-PCM": -35.6}, "energy_without_thermal_terms_by_ωB97M-V_kJ_per_mol": -149.3, "centre": "Si6", "centre's_charge": 1.88, "centre's_neighbours": [{"atoms": "Si6–O5", "group": "O(S), which leaves", "length_ang": 2.163, "bond_order": 0.29, "charge": -1.0, "hydrogen_bonds_accepted": 0}, {"atoms": "Si6–O7", "group": "OH", "length_ang": 1.714, "bond_order": 0.59, "charge": -0.86, "hydrogen_bonds_accepted": 1, "angle_from_the_leaving_atom": 178}, {"atoms": "Si6–O8", "group": "OH", "length_ang": 1.649, "bond_order": 0.74, "charge": -0.91, "hydrogen_bonds_accepted": 0, "angle_from_the_leaving_atom": 82}, {"atoms": "Si6–O9", "group": "OH", "length_ang": 1.657, "bond_order": 0.72, "charge": -0.89, "hydrogen_bonds_accepted": 1, "angle_from_the_leaving_atom": 86}, {"atoms": "Si6–O13", "group": "OH", "length_ang": 1.664, "bond_order": 0.7, "charge": -0.89, "hydrogen_bonds_accepted": 1, "angle_from_the_leaving_atom": 85}]}, "the products' complex"], "barrier_at_25_C_kJ_per_mol": {"ωB97M-V": 38.9, "PBE0-D3(BJ)": 39.7, "r²SCAN-D4": 35.1, "LC-ωPBE-D3(BJ)": 39.1, "ωB97M-V in C-PCM": 54.1}}, "net_reaction": {"about": "That bond's reaction with the neutral reagent, between separate molecules in the continuum with no explicit water, each at 1 mol/L but for water, which is pure. Against eight measured equilibria, ωB97M-V's net reactions are 28 kJ/mol (109%) too favourable for the four in which HF replaces a borate's OH, and 6 (47%) off on average for the rest.", "smiles": "O + O=S(=O)(O)O[Si](O)(O)O >> O=S(=O)(O)O + O[Si](O)(O)O", "free_energy_at_25_C_kJ_per_mol": {"ωB97M-V": -14.4, "PBE0-D3(BJ)": -14.3, "r²SCAN-D4": -15.1, "LC-ωPBE-D3(BJ)": -12.9, "CCSD(T)": -13.0, "ωB97M-V in C-PCM": -14.3}, "energy_without_thermal_terms_by_ωB97M-V_kJ_per_mol": 3.3}, "starts_in_the_search": 10847, "series": ["Si(OH)₃ bound to a glass's dopant through O, in which what changes is the group that leaves", "Si(OH)₃–OSO₂OH with each etchant"], "structures_ang": {"the separate cluster": ["O 1.312 2.510 -1.358", "S 0.370 1.463 -1.152", "O -0.122 0.714 -2.268", "O -0.828 2.095 -0.358", "O 0.981 0.462 -0.113", "Si 0.271 -0.920 0.569", "O -1.264 -0.393 0.701", "O 0.488 -2.220 -0.358", "O 1.059 -1.242 1.934", "H -1.404 1.381 0.020", "H -2.007 -0.964 0.951", "H 0.078 -2.279 -1.235", "H 1.067 -0.608 2.668"], "the reactants' complex": ["O 1.224 2.087 1.413", "S 1.389 1.383 0.146", "O 1.782 2.248 -0.959", "O 2.223 0.189 0.253", "O -0.085 0.872 -0.161", "Si -0.868 0.083 -1.427", "O -1.539 1.182 -2.409", "O -2.058 -0.755 -0.717", "O 0.201 -0.814 -2.250", "O 1.186 -2.103 1.342", "N -1.288 1.292 2.583", "O 0.915 -3.151 -1.179", "O 0.269 3.004 -3.195", "O -1.396 -1.418 1.800", "H 0.504 -1.688 -1.870", "H -0.932 1.865 -2.804", "H -1.901 -1.072 0.212", "H -2.030 1.799 2.088", "H 1.740 -2.486 2.039", "H 1.631 -1.268 1.063", "H -0.365 1.646 2.264", "H -1.393 1.445 3.591", "H -1.361 0.271 2.364", "H 1.767 -3.475 -1.507", "H 1.076 -2.904 -0.236", "H 0.901 2.832 -2.464", "H 0.750 2.770 -4.004", "H -0.461 -1.741 1.725", "H -1.881 -2.092 2.301"], "saddle 1": ["O 0.844 0.154 -2.993", "S -0.585 0.434 -2.842", "O -1.316 -0.762 -2.377", "O -1.200 1.055 -3.995", "O -0.712 1.494 -1.683", "Si 0.077 1.656 -0.153", "O -0.912 0.782 0.821", "O 1.540 0.986 -0.454", "O -0.063 3.286 -0.107", "O 1.172 2.044 1.886", "N 0.296 -2.597 -0.911", "O 0.241 -1.541 1.701", "O -3.050 -0.375 -0.266", "O 2.522 -0.225 2.519", "H 0.336 3.725 0.658", "H -1.757 0.426 0.423", "H 1.617 0.623 -1.361", "H -0.329 -1.980 -1.473", "H 0.540 2.158 2.613", "H 1.714 1.252 2.147", "H 1.251 -2.534 -1.279", "H 2.685 -0.333 3.468", "H 0.285 -2.284 0.089", "H -0.308 -1.999 2.356", "H -0.237 -0.701 1.487", "H -3.784 0.217 -0.491", "H -2.603 -0.568 -1.120", "H -0.025 -3.569 -0.977", "H 1.763 -0.823 2.315"], "intermediate 1": ["O 1.484 -2.540 -0.968", "S 0.067 -2.748 -1.351", "O -0.096 -3.802 -2.338", "O -0.778 -2.920 -0.159", "O -0.392 -1.430 -2.034", "Si -0.362 0.278 -1.341", "O -0.359 2.032 -0.792", "O -1.170 0.802 -2.691", "O 1.289 0.306 -1.204", "O 0.964 2.605 1.376", "N 1.947 -1.948 1.746", "O 0.178 0.176 2.343", "O -1.229 -0.160 0.022", "O -2.682 3.231 -0.576", "H 1.698 -0.577 -1.254", "H -1.253 2.489 -0.723", "H -1.429 0.095 -3.299", "H 1.305 -1.171 2.028", "H 0.792 1.771 1.877", "H 1.923 2.630 1.234", "H 2.921 -1.657 1.883", "H 1.793 -2.188 0.740", "H 1.763 -2.774 2.326", "H -0.445 0.076 1.580", "H -0.365 0.119 3.144", "H 0.184 2.270 0.031", "H -1.375 -1.125 0.097", "H -3.361 2.613 -0.262", "H -3.012 3.546 -1.433"], "saddle 2": ["O 1.541 -2.424 -1.070", "S 0.129 -2.829 -1.380", "O 0.096 -4.069 -2.155", "O -0.623 -2.949 -0.101", "O -0.485 -1.700 -2.163", "Si -0.474 0.429 -1.193", "O -0.504 2.067 -0.622", "O -1.376 0.739 -2.521", "O 1.151 0.299 -1.272", "O 0.757 2.606 1.492", "N 2.026 -1.993 1.636", "O 0.245 0.100 2.425", "O -1.188 -0.304 0.095", "O -2.552 3.569 -0.841", "H 1.494 -0.625 -1.284", "H -1.341 2.655 -0.721", "H -1.583 -0.034 -3.067", "H 1.398 -1.231 1.978", "H 0.678 1.747 1.982", "H 1.705 2.736 1.336", "H 3.004 -1.722 1.780", "H 1.854 -2.169 0.614", "H 1.838 -2.851 2.165", "H -0.409 -0.044 1.700", "H -0.244 -0.020 3.254", "H 0.036 2.329 0.232", "H -1.149 -1.295 0.110", "H -3.375 3.086 -0.660", "H -2.651 3.898 -1.750"], "the products' complex": ["O -2.568 -0.144 1.959", "S -1.289 0.787 1.991", "O -1.542 1.718 3.068", "O -1.214 1.429 0.666", "O -0.136 -0.093 2.226", "Si 0.727 -0.608 -1.881", "O 0.793 -0.601 -3.514", "O 1.781 0.501 -1.291", "O -0.813 -0.169 -1.519", "O 0.006 -2.683 1.064", "N 0.802 3.050 -0.523", "O 1.068 -2.101 -1.331", "O -2.464 -1.827 -0.042", "O 2.443 0.263 1.258", "H -0.948 0.477 -0.785", "H 1.582 -0.956 -3.951", "H 2.106 0.364 -0.352", "H 0.016 2.669 0.039", "H 0.731 -2.354 -0.425", "H 0.044 -1.830 1.545", "H 1.461 3.548 0.085", "H 1.274 2.236 -0.971", "H 0.445 3.694 -1.238", "H -2.550 -0.802 1.181", "H -0.923 -2.716 0.759", "H -3.322 -2.101 -0.402", "H -1.990 -1.358 -0.767", "H 2.925 -0.547 1.487", "H 1.553 0.154 1.661"], "saddle 3": ["O 0.123 -2.324 -2.011", "S -1.306 -2.188 -1.671", "O -2.175 -3.022 -2.486", "O -1.514 -2.400 -0.218", "O -1.692 -0.717 -1.955", "Si -0.983 0.843 -1.166", "O -0.339 2.373 -0.516", "O -1.917 1.706 -2.236", "O 0.576 0.353 -1.501", "O 1.293 2.361 1.270", "N 0.813 -1.945 1.313", "O 2.912 0.891 -0.190", "O -1.622 0.409 0.323", "O -0.077 0.488 2.543", "H 0.650 -0.573 -1.816", "H -0.992 3.076 -0.384", "H -2.484 1.163 -2.802", "H 1.576 -1.713 0.668", "H 0.876 1.732 1.926", "H 2.043 1.840 0.847", "H 0.589 -1.112 1.897", "H 1.101 -2.726 1.911", "H -0.037 -2.208 0.763", "H 3.227 0.070 0.217", "H 2.109 0.636 -0.711", "H 0.493 2.402 0.409", "H -1.936 -0.514 0.356", "H -0.540 0.572 3.390", "H -0.768 0.527 1.833"], "intermediate 2": ["O 1.046 -1.852 -2.375", "S -0.220 -2.415 -1.866", "O -0.682 -3.563 -2.634", "O -0.112 -2.714 -0.416", "O -1.286 -1.309 -2.004", "Si -1.301 0.414 -1.133", "O -1.338 2.007 -0.404", "O -2.639 0.745 -2.062", "O 0.257 0.694 -1.672", "O 0.290 2.460 1.424", "N 1.641 -1.248 1.296", "O 2.201 1.328 0.081", "O -1.504 -0.368 0.339", "O -0.428 0.325 2.696", "H 0.684 -0.080 -2.099", "H -2.221 2.328 -0.171", "H -2.933 0.009 -2.618", "H 2.392 -1.820 1.693", "H 0.049 1.726 2.083", "H 1.156 2.150 0.999", "H 1.022 -0.904 2.049", "H 1.074 -1.814 0.628", "H 2.040 -0.419 0.815", "H 2.984 1.761 -0.292", "H 1.571 1.170 -0.671", "H -0.429 2.329 0.644", "H -1.321 -1.325 0.302", "H -1.021 0.325 3.462", "H -0.973 0.059 1.908"], "saddle 4": ["O 1.047 -1.849 -2.299", "S -0.232 -2.451 -1.848", "O -0.560 -3.671 -2.581", "O -0.175 -2.696 -0.374", "O -1.320 -1.417 -2.075", "Si -1.328 0.514 -1.100", "O -1.358 2.073 -0.389", "O -2.630 0.748 -2.084", "O 0.223 0.678 -1.661", "O 0.327 2.457 1.482", "N 1.638 -1.260 1.257", "O 2.188 1.361 0.073", "O -1.536 -0.359 0.302", "O -0.424 0.307 2.666", "H 0.632 -0.137 -2.038", "H -2.235 2.433 -0.189", "H -2.878 -0.021 -2.618", "H 2.386 -1.843 1.646", "H 0.067 1.688 2.105", "H 1.180 2.143 1.020", "H 1.034 -0.904 2.017", "H 1.050 -1.822 0.600", "H 2.044 -0.440 0.770", "H 2.957 1.823 -0.295", "H 1.562 1.197 -0.678", "H -0.385 2.397 0.730", "H -1.288 -1.305 0.228", "H -1.002 0.305 3.444", "H -0.985 0.048 1.888"]}, "run_times": ["search by a learned potential (OrbMol-v2) plus a model of solvation (29 atoms): 590 s on 32 vCPUs (Intel Xeon).", "convergence of saddles, with the descents to their ends, by B3LYP-D4 in C-PCM water, in PySCF, 4 runs (29 atoms): 702 to 1,312 s each on 16 vCPUs (AMD EPYC, Intel Xeon).", "relaxation of the lowest candidates by B3LYP-D4 in C-PCM water, in PySCF, 6 runs (29 atoms): 55 to 705 s each on 16 vCPUs (AMD EPYC, Intel Xeon).", "vibrations by B3LYP-D4 in C-PCM water, in PySCF, 8 runs (29 atoms): 690 to 1,321 s each on 32 vCPUs (AMD EPYC, Intel Xeon).", "def2-TZVPD single points in PySCF, in four functionals in SMD water, and in ωB97M-V also in C-PCM and a vacuum, 9 runs (29 atoms): 626 to 1,030 s each on 8 vCPUs (AMD EPYC, Intel Xeon).", "search by a learned potential (OrbMol-v2) plus a model of solvation, 2 runs (13 to 16 atoms): 52 to 433 s each on 16 vCPUs (AMD EPYC).", "relaxation of the lowest candidates by B3LYP-D4 in C-PCM water, in PySCF, 5 runs (3 to 16 atoms): 17 to 208 s each on 4 vCPUs (AMD EPYC).", "vibrations by B3LYP-D4 in C-PCM water, in PySCF (13 atoms): 125 s on 16 vCPUs (AMD EPYC).", "vibrations by B3LYP-D4 in C-PCM water, in PySCF, 4 runs (3 to 16 atoms): 7 to 267 s each on 4 vCPUs (AMD EPYC).", "search by a learned potential (OrbMol-v2) plus a model of solvation, 3 runs (3 to 9 atoms): 10 to 208 s each on 4 vCPUs (AMD EPYC).", "def2-TZVPD single points in PySCF, in four functionals in SMD water, and in ωB97M-V also in C-PCM and a vacuum, 5 runs (3 to 16 atoms): 18 to 232 s each on 4 vCPUs (AMD EPYC, Intel Xeon)."]}